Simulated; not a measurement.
{"material": "amorphous Sc₀.₆Al₀.₄O₁.₅ on Si", "family": "amorphous insulators on silicon, germanium and other cubic channels", "design": {"channel": "Si", "host": "Sc", "guest": "Al", "share": 0.4, "nitrogen": 0}, "what": "one periodic stack of amorphous Sc₀.₆Al₀.₄O₁.₅ and Si(001), with two interfaces", "formula": "Al20Sc30O91Si88", "method": "A stack is periodic, with two abrupt interfaces on Si(001), and has no native oxide, interlayer, hydrogen or fixed charge. The insulator has just enough extra anions to take the electrons of the faces' cut bonds. The insulator was melted and quenched between the faces by the learned potential PET-MAD, with every mass set to 25 u, under restraints that keep the channel whole, its back bonds free of anions, the anions apart and the film unpolarised. Then r²SCAN relaxed it for up to about eight steps at one k-point, with the channel's inner planes held, and lined up the two sides by the potentials at their atoms. The insulator's edges are medians over 6 cells of the glass alone, which PET-MAD quenched and r²SCAN relaxed. They are from PBE0 with 1/ε∞ of exact exchange, in one snapshot of PET-MAD's zero-point and 300 K vibrations. The channel's edges are HSE06's at r²SCAN's lattice, with the valence edge raised as spin–orbit coupling raises r²SCAN's. The code is our DFT code, but for the channel's lattice and spin–orbit shift and the glass's ε∞, which are VASP's.", "check_against_measurements": {"summary": "This method failed its check, against internal photoemission from one group on 12 channels and photoemission from seven groups on silicon. Between channels, a change in the insulator's conduction edge over the channel's valence edge was 0.68 eV off (root mean square), where 0.5 was allowed and predicting no change gives 0.70. A change of insulator was 0.69 eV off for electrons, against 0.64, and 0.87 for holes, against 0.92. Without silica, both were about twice as far off as predicting no change. Against internal photoemission, the conduction edges of insulators other than silica lay 0.5 eV too low on silicon, on average, and 0.5 eV too high on germanium. Barriers for holes were 0.7 eV too high on average, and Al₂O₃'s and HfO₂'s on silicon 0.9 to 2.3 eV too high. Nine of the alloy channels weren't compared, SiGe among them. The channel's gap, which the barrier for electrons subtracts, is unchecked, as are the density, the permittivity and the bonds.", "properties": {}}, "caveats": ["The potential feels no long-range field, and it sets where the ions near the interface end up, and so the interface's dipole. Melting eight pairs again in r²SCAN moved their mean barriers by up to 0.7 eV, and the standard errors leave that out.", "A stack has a gap if r²SCAN gives it over 0.3 eV at its one k-point. The others are averaged in, and the mean is unsound if they are the majority.", "By our own rule, a cell is partly crystallised if its cations' strongest Bragg peak is over half a perfect crystal's. Glassy ones have 0.15 to 0.4 of it, and some lie between.", "The hybrid's gaps of these glasses can miss those of real films by about 2 eV either way. Silica's is 9.9 eV against a measured 8.9 (Afanas'ev and Stesmans, 2000)."], "against_photoemission": "This very pair wasn't compared. In the check's Sc₂O₃ on Si, the insulator's conduction edge over the channel's valence edge is 0.33 eV below one group's measured value, and the barrier for holes is 0.51 eV above what follows from that group's gap of the insulator. This design may miss by another amount.", "this_stack": {"electron_barrier_ev": 1.422, "hole_barrier_ev": 3.913, "r2scan_gap_at_one_k_point_ev": 1.256}, "mean_of_all_stacks": {"electron_barrier_ev": 1.591, "hole_barrier_ev": 3.744, "percent_with_a_gap": 100.0}, "partly_crystallised": false, "strongest_bragg_peak_of_the_cations": 0.208, "mean_atom_of_the_channel_faces": {"bonds_to_insulator_anions": 2.0, "bonds_to_insulator_cations": 0.0, "bonds_along_the_face": 0.0, "share_with_under_four_bonds": 0.0}, "largest_force_left_ev_angstrom": 0.104, "quench_ps": 14.4, "structure_from_learned_potential": {"lattice_angstrom": [[10.88, 0.0, 0.0], [0.0, 10.88, 0.0], [0.0, 0.0, 30.795]], "sites_fractional": [["Si", 0.0185, 0.0251, 0.4459], ["Si", 0.2408, 0.2248, 0.4486], ["Si", 0.0181, 0.5161, 0.4421], ["Si", 0.2273, 0.7288, 0.4374], ["Si", 0.5077, 0.0242, 0.4413], ["Si", 0.7321, 0.2143, 0.4468], ["Si", 0.525, 0.5278, 0.4401], ["Si", 0.736, 0.7273, 0.4343], ["Si", 0.1327, 0.3713, 0.4023], ["Si", 0.3723, 0.1297, 0.397], ["Si", 0.1165, 0.8765, 0.3993], ["Si", 0.3765, 0.6246, 0.3961], ["Si", 0.6312, 0.371, 0.4022], ["Si", 0.8733, 0.1201, 0.3991], ["Si", 0.6198, 0.8774, 0.3981], ["Si", 0.8776, 0.6158, 0.3942], ["Si", 0.0001, 0.2516, 0.356], ["Si", 0.2484, 0.9983, 0.3544], ["Si", 0.9984, 0.7507, 0.353], ["Si", 0.2494, 0.4962, 0.3542], ["Si", 0.502, 0.2535, 0.3547], ["Si", 0.7494, 0.998, 0.3537], ["Si", 0.4982, 0.7532, 0.3529], ["Si", 0.7489, 0.4917, 0.3532], ["Si", 0.125, 0.125, 0.3091], ["Si", 0.375, 0.375, 0.3091], ["Si", 0.125, 0.625, 0.3091], ["Si", 0.375, 0.875, 0.3091], ["Si", 0.625, 0.125, 0.3091], ["Si", 0.875, 0.375, 0.3091], ["Si", 0.625, 0.625, 0.3091], ["Si", 0.875, 0.875, 0.3091], ["Si", 0.0, 0.0, 0.265], ["Si", 0.25, 0.25, 0.265], ["Si", 0.0, 0.5, 0.265], ["Si", 0.25, 0.75, 0.265], ["Si", 0.5, 0.0, 0.265], ["Si", 0.75, 0.25, 0.265], ["Si", 0.5, 0.5, 0.265], ["Si", 0.75, 0.75, 0.265], ["Si", 0.125, 0.375, 0.2208], ["Si", 0.375, 0.125, 0.2208], ["Si", 0.125, 0.875, 0.2208], ["Si", 0.375, 0.625, 0.2208], ["Si", 0.625, 0.375, 0.2208], ["Si", 0.875, 0.125, 0.2208], ["Si", 0.625, 0.875, 0.2208], ["Si", 0.875, 0.625, 0.2208], ["Si", 0.0, 0.25, 0.1766], ["Si", 0.25, 0.0, 0.1766], ["Si", 0.0, 0.75, 0.1766], ["Si", 0.25, 0.5, 0.1766], ["Si", 0.5, 0.25, 0.1766], ["Si", 0.75, 0.0, 0.1766], ["Si", 0.5, 0.75, 0.1766], ["Si", 0.75, 0.5, 0.1766], ["Si", 0.125, 0.125, 0.1325], ["Si", 0.375, 0.375, 0.1325], ["Si", 0.125, 0.625, 0.1325], ["Si", 0.375, 0.875, 0.1325], ["Si", 0.625, 0.125, 0.1325], ["Si", 0.875, 0.375, 0.1325], ["Si", 0.625, 0.625, 0.1325], ["Si", 0.875, 0.875, 0.1325], ["Si", 0.991, 0.0055, 0.0888], ["Si", 0.2486, 0.2548, 0.0897], ["Si", 0.002, 0.5012, 0.0869], ["Si", 0.2513, 0.7483, 0.0878], ["Si", 0.503, 0.9964, 0.087], ["Si", 0.75, 0.2465, 0.0853], ["Si", 0.5065, 0.4943, 0.0871], ["Si", 0.7512, 0.7487, 0.0864], ["Si", 0.128, 0.3775, 0.0427], ["Si", 0.3754, 0.1294, 0.048], ["Si", 0.1183, 0.8779, 0.0489], ["Si", 0.3795, 0.6209, 0.0444], ["Si", 0.6283, 0.3664, 0.0384], ["Si", 0.8659, 0.1185, 0.0381], ["Si", 0.6208, 0.8674, 0.0398], ["Si", 0.8853, 0.6294, 0.0412], ["Si", 0.0263, 0.2257, 0.0016], ["Si", 0.2289, 0.0199, 0.0096], ["Si", 0.987, 0.7868, 0.998], ["Si", 0.2769, 0.4841, 0.999], ["Si", 0.4685, 0.2603, 0.9967], ["Si", 0.7535, 0.9669, 0.9904], ["Si", 0.522, 0.7111, 0.9959], ["Si", 0.7459, 0.5158, 0.9989], ["O", 0.0713, 0.7626, 0.956], ["O", 0.0698, 0.312, 0.755], ["Al", 0.3145, 0.6552, 0.6035], ["O", 0.1054, 0.5068, 0.8128], ["O", 0.185, 0.548, 0.5808], ["O", 0.0948, 0.4883, 0.6625], ["O", 0.1604, 0.722, 0.6441], ["O", 0.8685, 0.5522, 0.6734], ["Al", 0.9647, 0.9964, 0.7643], ["O", 0.736, 0.7267, 0.556], ["O", 0.9254, 0.8093, 0.6413], ["Sc", 0.8946, 0.8174, 0.8596], ["O", 0.267, 0.4831, 0.74], ["Sc", 0.0505, 0.1703, 0.6161], ["O", 0.5671, 0.2598, 0.652], ["Al", 0.7505, 0.5771, 0.5733], ["Sc", 0.5846, 0.1255, 0.9025], ["O", 0.4989, 0.7914, 0.8486], ["Al", 0.1237, 0.1874, 0.721], ["O", 0.3367, 0.5036, 0.6448], ["O", 0.2745, 0.1521, 0.7402], ["O", 0.6112, 0.1167, 0.7686], ["O", 0.8892, 0.4921, 0.8715], ["Sc", 0.9454, 0.3998, 0.7054], ["O", 0.0713, 0.0322, 0.7227], ["O", 0.6381, 0.6174, 0.9909], ["Al", 0.1881, 0.4022, 0.7808], ["Sc", 0.5683, 0.7551, 0.5924], ["Sc", 0.211, 0.6199, 0.6987], ["O", 0.6575, 0.5892, 0.6208], ["Sc", 0.4182, 0.1996, 0.7807], ["O", 0.6742, 0.9815, 0.9447], ["Sc", 0.8689, 0.3815, 0.5328], ["Sc", 0.578, 0.9967, 0.5398], ["O", 0.1283, 0.1257, 0.4502], ["O", 0.4872, 0.0991, 0.5821], ["O", 0.1285, 0.1192, 0.99], ["Sc", 0.5744, 0.4251, 0.8361], ["O", 0.0177, 0.7623, 0.5489], ["Al", 0.5709, 0.991, 0.8036], ["Sc", 0.1469, 0.6567, 0.5281], ["O", 0.9301, 0.9969, 0.8705], ["O", 0.0396, 0.2428, 0.6747], ["O", 0.6129, 0.1247, 0.4582], ["O", 0.7436, 0.217, 0.901], ["O", 0.2384, 0.1666, 0.8954], ["O", 0.2052, 0.9354, 0.8856], ["O", 0.5246, 0.9376, 0.684], ["O", 0.1183, 0.0032, 0.6334], ["Sc", 0.5037, 0.4385, 0.6242], ["O", 0.7505, 0.315, 0.8115], ["O", 0.4859, 0.8392, 0.5455], ["O", 0.4408, 0.9748, 0.8942], ["O", 0.4174, 0.7531, 0.6344], ["O", 0.2475, 0.0055, 0.5474], ["O", 0.7989, 0.4895, 0.9494], ["O", 0.5079, 0.3247, 0.7435], ["Sc", 0.8177, 0.1313, 0.8493], ["O", 0.4856, 0.7185, 0.943], ["O", 0.5156, 0.556, 0.7907], ["O", 0.6797, 0.46, 0.5424], ["O", 0.0922, 0.9961, 0.8025], ["Al", 0.3742, 0.606, 0.9157], ["Sc", 0.5829, 0.0657, 0.6402], ["O", 0.9219, 0.7357, 0.8025], ["O", 0.8257, 0.7866, 0.4695], ["O", 0.7498, 0.0058, 0.5234], ["O", 0.8585, 0.1054, 0.7819], ["Sc", 0.0844, 0.8773, 0.6807], ["O", 0.4816, 0.1958, 0.9491], ["O", 0.8718, 0.8748, 0.9816], ["O", 0.8982, 0.5012, 0.7573], ["O", 0.8828, 0.8835, 0.7354], ["Sc", 0.1065, 0.6899, 0.8085], ["Sc", 0.0896, 0.087, 0.8607], ["Sc", 0.1208, 0.9038, 0.5791], ["Sc", 0.597, 0.8419, 0.9008], ["O", 0.9677, 0.4707, 0.489], ["O", 0.4989, 0.2452, 0.8511], ["Al", 0.4078, 0.8238, 0.6858], ["Sc", 0.8795, 0.3377, 0.9115], ["O", 0.4088, 0.6887, 0.7212], ["Sc", 0.8907, 0.6888, 0.7407], ["O", 0.6314, 0.6301, 0.4525], ["O", 0.2933, 0.7268, 0.8913], ["O", 0.2022, 0.2776, 0.6014], ["O", 0.7157, 0.7198, 0.707], ["Al", 0.3474, 0.856, 0.858], ["O", 0.0809, 0.7058, 0.7332], ["O", 0.7583, 0.0208, 0.6664], ["O", 0.9861, 0.286, 0.9565], ["O", 0.258, 0.7694, 0.5641], ["O", 0.2951, 0.2457, 0.4966], ["O", 0.9728, 0.0045, 0.4961], ["O", 0.8067, 0.2353, 0.4931], ["Al", 0.8236, 0.9321, 0.6234], ["O", 0.1257, 0.6224, 0.4579], ["O", 0.2835, 0.7991, 0.8047], ["O", 0.8995, 0.521, 0.5801], ["Al", 0.7438, 0.2123, 0.767], ["Sc", 0.3406, 0.3127, 0.8749], ["O", 0.5963, 0.4817, 0.6893], ["Al", 0.7734, 0.5767, 0.8996], ["O", 0.7612, 0.7396, 0.8959], ["Al", 0.7118, 0.5905, 0.6746], ["O", 0.4617, 0.4817, 0.4843], ["O", 0.7691, 0.2913, 0.7174], ["Sc", 0.2492, 0.9699, 0.764], ["O", 0.9716, 0.2464, 0.8569], ["Al", 0.3062, 0.0344, 0.9181], ["Al", 0.2006, 0.431, 0.6218], ["O", 0.6602, 0.0048, 0.8522], ["Sc", 0.4502, 0.5033, 0.7349], ["O", 0.6003, 0.8604, 0.7715], ["Al", 0.5117, 0.4703, 0.5367], ["O", 0.2901, 0.3127, 0.8116], ["O", 0.4584, 0.5884, 0.5736], ["O", 0.6416, 0.5207, 0.8782], ["O", 0.4058, 0.0153, 0.801], ["O", 0.9221, 0.9958, 0.5808], ["Sc", 0.4711, 0.734, 0.7876], ["O", 0.4033, 0.4801, 0.8814], ["O", 0.2683, 0.7804, 0.4849], ["Sc", 0.9938, 0.6274, 0.6267], ["O", 0.6648, 0.9219, 0.6013], ["Sc", 0.6981, 0.901, 0.7165], ["Sc", 0.8541, 0.845, 0.5271], ["Sc", 0.3364, 0.1962, 0.5576], ["Al", 0.3399, 0.8813, 0.5243], ["O", 0.266, 0.8812, 0.706], ["O", 0.0544, 0.7417, 0.8686], ["Al", 0.1532, 0.7882, 0.9095], ["O", 0.2946, 0.9613, 0.9675], ["O", 0.3717, 0.3716, 0.9868], ["O", 0.4424, 0.9841, 0.487], ["O", 0.2627, 0.5556, 0.9534], ["Sc", 0.9287, 0.4136, 0.8151], ["Al", 0.6179, 0.321, 0.7008], ["O", 0.939, 0.2306, 0.5631], ["O", 0.4513, 0.3504, 0.5694], ["Al", 0.8789, 0.1026, 0.5317]]}, "structure_after_r2scan": {"lattice_angstrom": [[10.88, 0.0, 0.0], [0.0, 10.88, 0.0], [0.0, 0.0, 30.795]], "sites_fractional": [["Si", 0.0218, 0.0273, 0.4469], ["Si", 0.2421, 0.228, 0.448], ["Si", 0.0191, 0.5185, 0.4419], ["Si", 0.2287, 0.7305, 0.4372], ["Si", 0.5102, 0.025, 0.4405], ["Si", 0.7325, 0.2154, 0.4462], ["Si", 0.526, 0.5301, 0.4405], ["Si", 0.7361, 0.7279, 0.4341], ["Si", 0.1331, 0.3733, 0.4026], ["Si", 0.3728, 0.1304, 0.3972], ["Si", 0.1175, 0.8782, 0.3999], ["Si", 0.3776, 0.6256, 0.3963], ["Si", 0.6309, 0.3729, 0.4026], ["Si", 0.8748, 0.12, 0.3998], ["Si", 0.6213, 0.8781, 0.3982], ["Si", 0.8779, 0.6172, 0.3943], ["Si", 0.001, 0.252, 0.356], ["Si", 0.2489, 0.9991, 0.3543], ["Si", 0.9992, 0.7515, 0.353], ["Si", 0.25, 0.4974, 0.354], ["Si", 0.5028, 0.2538, 0.3546], ["Si", 0.7504, 0.9986, 0.3537], ["Si", 0.4992, 0.7539, 0.3527], ["Si", 0.7494, 0.4925, 0.3531], ["Si", 0.125, 0.125, 0.3091], ["Si", 0.375, 0.375, 0.3091], ["Si", 0.125, 0.625, 0.3091], ["Si", 0.375, 0.875, 0.3091], ["Si", 0.625, 0.125, 0.3091], ["Si", 0.875, 0.375, 0.3091], ["Si", 0.625, 0.625, 0.3091], ["Si", 0.875, 0.875, 0.3091], ["Si", 0.0, 0.0, 0.265], ["Si", 0.25, 0.25, 0.265], ["Si", 0.0, 0.5, 0.265], ["Si", 0.25, 0.75, 0.265], ["Si", 0.5, 0.0, 0.265], ["Si", 0.75, 0.25, 0.265], ["Si", 0.5, 0.5, 0.265], ["Si", 0.75, 0.75, 0.265], ["Si", 0.125, 0.375, 0.2208], ["Si", 0.375, 0.125, 0.2208], ["Si", 0.125, 0.875, 0.2208], ["Si", 0.375, 0.625, 0.2208], ["Si", 0.625, 0.375, 0.2208], ["Si", 0.875, 0.125, 0.2208], ["Si", 0.625, 0.875, 0.2208], ["Si", 0.875, 0.625, 0.2208], ["Si", 0.0, 0.25, 0.1766], ["Si", 0.25, 0.0, 0.1766], ["Si", 0.0, 0.75, 0.1766], ["Si", 0.25, 0.5, 0.1766], ["Si", 0.5, 0.25, 0.1766], ["Si", 0.75, 0.0, 0.1766], ["Si", 0.5, 0.75, 0.1766], ["Si", 0.75, 0.5, 0.1766], ["Si", 0.125, 0.125, 0.1325], ["Si", 0.375, 0.375, 0.1325], ["Si", 0.125, 0.625, 0.1325], ["Si", 0.375, 0.875, 0.1325], ["Si", 0.625, 0.125, 0.1325], ["Si", 0.875, 0.375, 0.1325], ["Si", 0.625, 0.625, 0.1325], ["Si", 0.875, 0.875, 0.1325], ["Si", 0.9905, 0.0055, 0.089], ["Si", 0.2475, 0.2562, 0.0897], ["Si", 0.0008, 0.5027, 0.0872], ["Si", 0.2502, 0.7497, 0.0884], ["Si", 0.5012, 0.9985, 0.0875], ["Si", 0.7483, 0.2477, 0.0857], ["Si", 0.5051, 0.4958, 0.0873], ["Si", 0.7509, 0.7492, 0.0864], ["Si", 0.1261, 0.3801, 0.0429], ["Si", 0.3731, 0.1297, 0.0479], ["Si", 0.1178, 0.8779, 0.0489], ["Si", 0.3779, 0.6237, 0.0452], ["Si", 0.6254, 0.3678, 0.0386], ["Si", 0.8644, 0.1203, 0.0389], ["Si", 0.6187, 0.8697, 0.0407], ["Si", 0.8856, 0.631, 0.0407], ["Si", 0.0232, 0.228, 0.0029], ["Si", 0.2253, 0.0217, 0.0097], ["Si", 0.9862, 0.7903, 0.9978], ["Si", 0.2745, 0.4889, 0.9999], ["Si", 0.4633, 0.2646, 0.9978], ["Si", 0.7522, 0.9692, 0.9926], ["Si", 0.5218, 0.714, 0.9975], ["Si", 0.7432, 0.5178, 0.9999], ["O", 0.0684, 0.7731, 0.9546], ["O", 0.0673, 0.3111, 0.7548], ["Al", 0.308, 0.6633, 0.6049], ["O", 0.1014, 0.5051, 0.8131], ["O", 0.182, 0.5534, 0.5819], ["O", 0.0927, 0.4873, 0.6625], ["O", 0.1662, 0.7194, 0.645], ["O", 0.8671, 0.5509, 0.6731], ["Al", 0.959, 0.0021, 0.764], ["O", 0.7349, 0.7284, 0.5573], ["O", 0.928, 0.812, 0.6425], ["Sc", 0.8975, 0.8175, 0.8607], ["O", 0.2655, 0.4809, 0.7415], ["Sc", 0.0487, 0.1728, 0.6155], ["O", 0.5626, 0.2603, 0.6527], ["Al", 0.7488, 0.5782, 0.5737], ["Sc", 0.5814, 0.1307, 0.904], ["O", 0.5025, 0.813, 0.8465], ["Al", 0.1206, 0.1861, 0.7211], ["O", 0.3344, 0.5023, 0.6461], ["O", 0.2701, 0.1504, 0.7426], ["O", 0.6027, 0.1154, 0.775], ["O", 0.8835, 0.4968, 0.8717], ["Sc", 0.9407, 0.3986, 0.7057], ["O", 0.0647, 0.0307, 0.7211], ["O", 0.6365, 0.6195, 0.9911], ["Al", 0.1847, 0.3998, 0.7816], ["Sc", 0.5666, 0.7572, 0.5927], ["Sc", 0.2076, 0.6144, 0.6997], ["O", 0.6562, 0.5894, 0.6214], ["Sc", 0.4157, 0.1987, 0.784], ["O", 0.6731, 0.9855, 0.9466], ["Sc", 0.8678, 0.3845, 0.5319], ["Sc", 0.5785, 0.999, 0.5392], ["O", 0.129, 0.1298, 0.453], ["O", 0.489, 0.102, 0.5816], ["O", 0.1252, 0.122, 0.9908], ["Sc", 0.5777, 0.4241, 0.836], ["O", 0.0172, 0.7664, 0.5484], ["Al", 0.5635, 0.9819, 0.8083], ["Sc", 0.1484, 0.6612, 0.5277], ["O", 0.9316, 0.9989, 0.8705], ["O", 0.0366, 0.2415, 0.6747], ["O", 0.6139, 0.126, 0.4588], ["O", 0.7419, 0.221, 0.9014], ["O", 0.2345, 0.1752, 0.8967], ["O", 0.2061, 0.9464, 0.8839], ["O", 0.5228, 0.939, 0.684], ["O", 0.1242, 0.0057, 0.6299], ["Sc", 0.5009, 0.4417, 0.6245], ["O", 0.7434, 0.3208, 0.8122], ["O", 0.4843, 0.8427, 0.5465], ["O", 0.4414, 0.9852, 0.8962], ["O", 0.4168, 0.7549, 0.6353], ["O", 0.2517, 0.0124, 0.5448], ["O", 0.7946, 0.4916, 0.9499], ["O", 0.5053, 0.3233, 0.745], ["Sc", 0.8154, 0.1309, 0.8508], ["O", 0.4855, 0.7248, 0.9443], ["O", 0.5132, 0.5558, 0.7914], ["O", 0.6778, 0.4619, 0.5429], ["O", 0.0877, 0.0024, 0.8017], ["Al", 0.3703, 0.6161, 0.9171], ["Sc", 0.5816, 0.0663, 0.6401], ["O", 0.9221, 0.7295, 0.8044], ["O", 0.8248, 0.7867, 0.4701], ["O", 0.7514, 0.0075, 0.5239], ["O", 0.8549, 0.1118, 0.7833], ["Sc", 0.0943, 0.8816, 0.677], ["O", 0.4766, 0.1993, 0.9501], ["O", 0.8691, 0.877, 0.9823], ["O", 0.8951, 0.5016, 0.7572], ["O", 0.8702, 0.8851, 0.7413], ["Sc", 0.1069, 0.6889, 0.8087], ["Sc", 0.0882, 0.0945, 0.8603], ["Sc", 0.1173, 0.9168, 0.5728], ["Sc", 0.5973, 0.8494, 0.9031], ["O", 0.9687, 0.4738, 0.4892], ["O", 0.4953, 0.2511, 0.8529], ["Al", 0.4075, 0.8242, 0.6867], ["Sc", 0.8773, 0.3418, 0.9125], ["O", 0.405, 0.6887, 0.7222], ["Sc", 0.8899, 0.6916, 0.7419], ["O", 0.6321, 0.6322, 0.454], ["O", 0.2994, 0.7414, 0.8913], ["O", 0.2001, 0.2798, 0.601], ["O", 0.7154, 0.7194, 0.7073], ["Al", 0.3484, 0.8737, 0.8562], ["O", 0.0797, 0.7057, 0.7338], ["O", 0.7569, 0.0206, 0.6672], ["O", 0.982, 0.2872, 0.9574], ["O", 0.2548, 0.7776, 0.5647], ["O", 0.298, 0.252, 0.4961], ["O", 0.978, 0.0055, 0.4981], ["O", 0.8067, 0.2366, 0.4933], ["Al", 0.824, 0.9338, 0.6241], ["O", 0.1261, 0.6254, 0.458], ["O", 0.2809, 0.7999, 0.8043], ["O", 0.8982, 0.5234, 0.5805], ["Al", 0.7341, 0.213, 0.7692], ["Sc", 0.3377, 0.3211, 0.8769], ["O", 0.5948, 0.4816, 0.6902], ["Al", 0.7678, 0.5797, 0.9005], ["O", 0.7591, 0.7428, 0.8961], ["Al", 0.7104, 0.5899, 0.6751], ["O", 0.4606, 0.4858, 0.4848], ["O", 0.7626, 0.289, 0.7192], ["Sc", 0.2442, 0.9694, 0.7651], ["O", 0.9678, 0.2507, 0.8571], ["Al", 0.3047, 0.0436, 0.9189], ["Al", 0.1998, 0.4325, 0.6215], ["O", 0.6608, 0.0057, 0.8549], ["Sc", 0.4485, 0.5023, 0.7356], ["O", 0.5887, 0.8628, 0.7703], ["Al", 0.5095, 0.4741, 0.5371], ["O", 0.2859, 0.3124, 0.8134], ["O", 0.455, 0.5914, 0.5747], ["O", 0.6362, 0.5242, 0.8787], ["O", 0.3954, 0.0135, 0.8073], ["O", 0.9209, 0.0016, 0.5822], ["Sc", 0.4656, 0.7331, 0.7881], ["O", 0.395, 0.4892, 0.8829], ["O", 0.2685, 0.7814, 0.4854], ["Sc", 0.9935, 0.6272, 0.6265], ["O", 0.6653, 0.9234, 0.6017], ["Sc", 0.6938, 0.9005, 0.7172], ["Sc", 0.8521, 0.8449, 0.527], ["Sc", 0.3369, 0.2002, 0.5566], ["Al", 0.3422, 0.885, 0.5231], ["O", 0.2673, 0.8862, 0.7063], ["O", 0.0605, 0.7478, 0.8683], ["Al", 0.1575, 0.7995, 0.9094], ["O", 0.2864, 0.9632, 0.9665], ["O", 0.3675, 0.3759, 0.9864], ["O", 0.4455, 0.983, 0.4865], ["O", 0.2593, 0.5655, 0.955], ["Sc", 0.924, 0.4171, 0.816], ["Al", 0.6134, 0.321, 0.7015], ["O", 0.9372, 0.2342, 0.5632], ["O", 0.4498, 0.354, 0.5701], ["Al", 0.8786, 0.1059, 0.5315]]}, "definitions": "The barrier for holes is the channel's valence edge less the insulator's, and that for electrons is the insulator's conduction edge less the channel's. By our own rule, the glass's valence edge passes over one filled level for every 20 anions, which in oxides usually puts it 0.2 to 0.7 eV under the highest, and with nitrogen can put it further. Its conduction edge passes over up to as many empty levels that are spread over fewer than ten atoms.", "run_times": ["r²SCAN and HSE06 on the channel's crystal in our DFT code (8 atoms): 26 s on 16 vCPUs (Intel Xeon).", "melt, quench and vibrations of the glass with PET-MAD, 6 runs (115 atoms): 2,468 to 2,528 s each on 4 vCPUs (AMD EPYC).", "r²SCAN relaxation of the glass in our DFT code, 6 runs (115 atoms): 87 to 407 s each on 16 vCPUs (AMD EPYC, Intel Xeon).", "levels of the glass in our DFT code, once with HSE06 and twice with dielectric-dependent PBE0, 6 runs (115 atoms): 326 to 812 s each on 16 vCPUs (AMD EPYC, Intel Xeon).", "melt and quench of the insulator on the channel with PET-MAD, 10 runs (229 atoms): 673 to 4,716 s each on 16 vCPUs (AMD EPYC, Intel Xeon).", "r²SCAN relaxation of the stack in our DFT code, 10 runs (229 atoms): 93 to 217 s each on 16 vCPUs (AMD EPYC)."]}